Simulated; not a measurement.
{"formula": "GaI", "space_group": "I4/mmm", "property": "electric field gradients and quadrupole couplings", "method": {"name": "r²SCAN+rVV10", "program": "dft", "known_error": "In our tests on 74 crystals, 83 quadrupole couplings of various elements lay typically 10% from the measured ones, and within 25% four times in five, though small ones can be far off."}, "notes": ["The gradients are for atoms at rest. Vzz is the tensor's principal value of largest size. A coupling is the size of eQVzz/h, for the isotope's tabulated quadrupole moment Q (Stone, IAEA, INDC(NDS)-0833, 2021).", "Spin–orbit coupling is left out, which can move the gradients at and beside I. In our tests it moved some heavy elements' by next to nothing, and Bi's in Bi₂Se₃ by over half."], "caution": "The crystal's structure or ground state is in some doubt; see the notes after the results.", "values": {"sites": {"Ga": {"Vzz_1e21_V_per_m2": -2.93, "asymmetry": 0.0, "isotope": "69Ga", "quadrupole_coupling_size_MHz": 12.1, "highest_NQR_line_MHz": 6.05}, "I": {"Vzz_1e21_V_per_m2": -2.87, "asymmetry": 0.0, "Vzz_axis": "along c (towards a neighbouring Ga)", "isotope": "127I", "quadrupole_coupling_size_MHz": 47.8, "highest_NQR_line_MHz": 14.3}}}, "structure": {"cell": {"a": 4.56, "c": 13.238}, "sites": [["Ga", "4e", 0, 0, 0.1232], ["I", "4e", 0, 0, 0.3498]], "relaxed_in": "r²SCAN+rVV10", "starting_structure": "a calculated one, made by putting other elements into a structure from the Materials Project or the Crystallography Open Database and relaxing it with the learned potential PET-OMat"}, "ground_state": {"method": "r²SCAN+rVV10", "program": "dft", "energy_above_hull_meV_per_atom": 125, "magnetic_order": "none"}, "notes_on_the_results": {"notes": ["By Löwdin's projections, I's p orbital along the axis of Vzz holds 1.71 electrons, and the two across it 1.70 each on average. These counts move charge from anions to cations, so they compare only between sites with like neighbours, and to about 0.03 electron. In our tests an imbalance of under 0.2 electron followed the gradient poorly.", "The remaining notes are on the crystal's structure and ground state.", "The crystal's strongest bonds, judged by their lengths, formed layers before its relaxation, and now form a three-dimensional network.", "Another structure of this formula, one built by analogy with a form of InI, in space group Cmcm, lies 48 meV per atom below the crystal.", "At its size, the gap in r²SCAN+rVV10 is typically 20 to 40% too narrow, by our tests, and can be under half the real one."]}, "run_times": {"this_property": ["r²SCAN+rVV10 single point with electric field gradients (4 atoms, 256 k-points): 13 s on 4 vCPUs (Intel Xeon).", "r²SCAN+rVV10 single point (4 atoms, 256 k-points): 17 s on 4 vCPUs (Intel Xeon).", "Together these used 2.0 vCPU-minutes."]}}